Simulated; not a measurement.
{"formula": "ZnIn3", "space_group": "Pnma", "property": "Bader charges", "method": {"name": "r²SCAN, with Bader's analysis of the density", "program": "our DFT code", "known_error": "In our tests on over 100 crystals, our DFT code's and VASP's mean charges of an element differed by 0.01 e in the median, and by about 0.3 e at most, in perchlorates, where our DFT code's match a calculation with all the electrons."}, "notes": ["A Bader charge is not an oxidation state: in a salt it's usually smaller, and in an alloy it also counts how the atoms share the space.", "Our own script averages the atoms' charges, and gives any maximum of the density on a bond between two like atoms of a non-metal or metalloid to those atoms.", "Electrons between the atoms, as in an electride, count as an atom's unless the density has a maximum there."], "caution": "The crystal's structure or ground state is in some doubt; see the notes after the results.", "structure": {"cell": {"a": 6.455, "b": 8.668, "c": 6.748}, "sites": [["Zn", "4c", 0.146, 0.25, -0.0001], ["In", "4c", 0.0724, 0.25, 0.5754], ["In", "8d", 0.1445, 0.5515, 0.8016]], "relaxed_in": "r²SCAN", "starting_structure": "a calculated one from the Alexandria database"}, "values": {"mean_charges_e": {"Zn": -0.18, "In": 0.06}, "mean_basin_volumes_Å3": {"Zn": 18.8, "In": 25.2}}, "ground_state": {"method": "r²SCAN", "program": "our DFT code", "energy_above_hull_meV_per_atom": 55, "magnetic_order": "none"}, "notes_on_the_results": {"notes": ["The remaining notes are on the crystal's structure and ground state.", "The crystal's relaxation moved far from the starting structure."]}, "run_times": {"this_property": ["Our DFT code, r²SCAN single point with Bader charges (16 atoms, 240 k-points): 12 s on 16 vCPUs (AMD EPYC)."]}}